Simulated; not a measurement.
{"formula": "Ba2IrBiN", "space_group": "P4/mmm", "property": "Bader charges", "method": {"name": "r²SCAN+rVV10, with Bader's analysis of the density", "program": "our DFT code", "known_error": "In our tests on over 100 crystals, our DFT code's and VASP's mean charges of an element differed by 0.01 e in the median, and by about 0.3 e at most, in perchlorates, where our DFT code's match a calculation with all the electrons."}, "notes": ["A Bader charge is not an oxidation state: in a salt it's usually smaller, and in an alloy it also counts how the atoms share the space.", "Our own script averages the atoms' charges, and gives any maximum of the density on a bond between two like atoms of a non-metal or metalloid to those atoms.", "Electrons between the atoms, as in an electride, count as an atom's unless the density has a maximum there.", "The values leave out spin–orbit coupling."], "structure": {"cell": {"a": 6.117, "c": 3.716}, "sites": [["Ba", "2e", 0, 0.5, 0.5], ["Ir", "1a", 0, 0, 0], ["Bi", "1c", 0.5, 0.5, 0], ["N", "1b", 0, 0, 0.5]], "relaxed_in": "r²SCAN+rVV10", "starting_structure": "a calculated one from the Alexandria database"}, "values": {"mean_charges_e": {"Ba": 1.3, "Ir": -0.14, "Bi": -1.22, "N": -1.23}, "mean_basin_volumes_Å3": {"Ba": 26.8, "Ir": 28.6, "Bi": 43.4, "N": 13.5}}, "ground_state": {"method": "r²SCAN+rVV10", "program": "our DFT code", "energy_above_hull_meV_per_atom": 60, "magnetic_order": "none"}, "run_times": {"this_property": ["Our DFT code, r²SCAN+rVV10 single point with Bader charges (5 atoms, 576 k-points): 14 s on 4 vCPUs (AMD EPYC)."]}}